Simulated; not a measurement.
{"formula": "Ni2PtGe", "space_group": "Cmcm", "property": "optical response and colour of a metal", "method": {"name": "r²SCAN", "program": "dft", "known_error": "In our tests on 21 metals, its reflectance near 633 nm missed the measured one by 4 percentage points in the median, but by 19 to 28 in copper, TiN and AuAl₂, and in an earlier test by 38 in VN."}, "notes": ["The spectrum is that of independent particles, without local fields or spin–orbit coupling. The free electrons' damping isn't calculated, but taken as 0.1 eV. The transitions between bands are smeared by 0.1 eV, and their lifetimes, which would smooth peaks and dips, are left out.", "A reflectance is a flat surface's at normal incidence, and the colour is that of its mirror reflection in daylight. They and ε are means over polarisations. The film is free-standing and has that mean ε, and the sunlight is AM1.5G. The sphere is far smaller than the wavelength, and a value for a range is a mean over photon energy.", "The lowest plasmon is taken as the first energy at which ε₁ rises through zero with an ε₂ under 2, or under 5 if that zero is sharp. The strongest peak of energy loss can lie far higher. Over 8 eV ε₁ often grazes zero, so the plasmon can be many eV wide, and another zero could have counted. Its energy hasn't been tested against measurement."], "caution": "The crystal's structure or ground state is in some doubt; see the notes after the results.", "structure": {"cell": {"a": 3.615, "b": 8.421, "c": 6.763}, "sites": [["Ni", "8f", 0, 0.1369, 0.0571], ["Pt", "4c", 0, 0.4402, 0.25], ["Ge", "4c", 0, 0.7335, 0.25]], "relaxed_in": "r²SCAN", "starting_structure": "a calculated one from the Alexandria database"}, "values": {"unscreened_plasma_energy_of_free_electrons_eV": 4.59, "least_unscreened_plasma_energy_over_polarisations_eV": 4.34, "polarisation_of_plasmon_and_onset": "along b", "lowest_plasmon_eV": 17.04, "interband_onset_eV": null, "reflectance_percent": {"450 nm": 47, "550 nm": 54, "633 nm": 58, "650 nm": 58}, "permittivity_at_633_nm": {"ε1": -4.5, "ε2": 19}, "interband_ε2": {"0.5 eV": 63, "0.75 eV": 48, "1 eV": 33, "1.25 eV": 26, "1.5 eV": 23, "2 eV": 18, "3 eV": 10, "5 eV": 8.3}, "plasmonic_quality_−ε1/ε2_at_633_nm": 0.24, "colour_CIELAB": {"L*": 79, "a*": 2, "b*": 7, "C*": 7}, "sunlight_absorbed_by_an_opaque_piece_percent": 40, "daylight_through_a_10_nm_film_percent": 29, "width_of_hyperbolic_range_eV": 0.0, "absorption_of_a_small_sphere_in_water_um2_per_um3": {"400 to 700 nm": 20, "700 to 1350 nm": 5.5}, "mean_interband_ε2_from_800_to_2500_nm": 37}, "ground_state": {"method": "r²SCAN", "program": "dft", "energy_above_hull_meV_per_atom": 74, "magnetic_order": "none"}, "notes_on_the_results": {"notes": ["The free electrons' plasma energy is 4.59 eV (4.3 along a, 4.9 along b and 4.5 along c). The plasmon is given for light polarised along b, where the crystal conducts best. That polarisation's ε₁ first rises through zero at 2.35 eV, but with an ε₂ of 12 that is too damped to count as a plasmon. The lowest zero that is sharp, or has little loss, is the plasmon at 17.04 eV.", "For light polarised along b, the ε₂ of the transitions between bands is already over 1 at 0.3 eV, the lowest energy that is looked at, so no onset is given. A clear window, in which it stays under 1 just above the plasmon, is looked for only where the plasmon lies under 5 eV.", "At 633 nm, by axis, ε is −3.6 + 24i along a, −1.4 + 16i along b and −8.3 + 17i along c. Depending on the polarisation, it reflects 59% along a, 52% along b and 62% along c, a contrast of 11 points by the unrounded values.", "The absorption of a small sphere of it in water has no strong, clear peak between 0.5 and 5 eV, but rises to 48 μm² per μm³ by 5 eV. The sphere's plasmon needs ε₁ near −3.5 and a small ε₂.", "From 2.36 eV to 3.25 eV, ε₁ is negative for one polarisation and positive for another, and that is the widest of several such stretches. But to count as hyperbolic it has to be larger in size than ε₂ in both, and no such range is 0.05 eV wide. Within that stretch it comes nearest at 2.60 eV, where ε is −2.0 + 13i along a, 2.1 + 12i along b and −3.6 + 11i along c.", "The remaining notes are on the crystal's structure and ground state.", "Another structure of this formula, one from Alexandria in space group P4/mmm, lies 57 meV per atom below the crystal."]}, "run_times": {"this_property": ["r²SCAN single point with independent-particle optics (8 atoms, 600 k-points, 300-point k-mesh for the optics, 134 bands, k·p interpolation between the k-points): 60 s on 4 vCPUs (AMD EPYC)."]}}